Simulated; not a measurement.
{"formula": "Fe2SbSe3", "space_group": "Pm", "property": "electric field gradients and quadrupole couplings", "method": {"name": "r²SCAN", "program": "dft", "known_error": "In our tests on 74 crystals, none a known magnet or with a U, 83 quadrupole couplings lay typically 10% from the measured ones, but small ones can be far off, and in four salts with nearly degenerate d orbitals Fe's Mössbauer splittings were mostly 1.6 to 3 times too large."}, "notes": ["The gradients are for atoms at rest. Vzz is the tensor's principal value of largest size. A coupling is the size of eQVzz/h, for the isotope's tabulated quadrupole moment Q (Stone, IAEA, INDC(NDS)-0833, 2021). A site's number counts its element's sites in the structure's order.", "Spin–orbit coupling is left out, which can move the gradients at and beside Sb. In our tests it moved some heavy elements' by next to nothing, and Bi's in Bi₂Se₃ by over half.", "The gradients are those of the magnetic state, whose order, uneven filling of the orbitals or slight distortion can give a site a gradient or an asymmetry that the structure's symmetry forbids. Where it makes a site's atoms differ, the largest is given. An NQR line leaves out the hyperfine field of that order, which would split it.", "The remaining notes are on the crystal's structure and ground state.", "A non-collinear magnetic order, of which none was calculated, may be lower.", "Without a U, r²SCAN can turn an insulating sulfide or selenide with moments into a metal, as r²SCAN did GaV₄S₈ in our tests, though most such metals had no gap in HSE06 either.", "r²SCAN can give a metal moments that are too large, or that the real one lacks, and can choose the wrong order."], "caution": "Some of these results are doubtful; see the notes after them.", "values": {"sites": {"Fe1": {"Vzz_1e21_V_per_m2": -5.7, "asymmetry": 0.82}, "Fe2": {"Vzz_1e21_V_per_m2": -4.08, "asymmetry": 0.95}, "Sb": {"Vzz_1e21_V_per_m2": 22.7, "asymmetry": 0.62, "Vzz_axis": "towards a neighbouring Se", "isotope": "121Sb", "quadrupole_coupling_size_MHz": 297, "highest_NQR_line_MHz": 83.9}, "Se1": {"Vzz_1e21_V_per_m2": 17.2, "asymmetry": 0.55}, "Se2": {"Vzz_1e21_V_per_m2": 4.84, "asymmetry": 0.07}, "Se3": {"Vzz_1e21_V_per_m2": 5.59, "asymmetry": 0.69}}}, "structure": {"cell": {"a": 5.356, "b": 3.63, "c": 6.289, "beta": 95.91}, "sites": [["Fe", "1a", 0, 0, 0], ["Fe", "1b", 0.472, 0.5, 0.5227], ["Sb", "1a", 0.7888, 0, 0.3729], ["Se", "1a", 0.198, 0, 0.6468], ["Se", "1b", 0.267, 0.5, 0.1609], ["Se", "1b", 0.713, 0.5, 0.8631]], "relaxed_in": "r²SCAN", "starting_structure": "a calculated one from the Open Quantum Materials Database"}, "ground_state": {"method": "r²SCAN", "program": "dft", "energy_above_hull_meV_per_atom": 157, "magnetic_order": "antiferromagnetic"}, "notes_on_the_results": {"notes": ["By Löwdin's projections, Sb's p orbital along the axis of Vzz holds 0.84 electrons, and the two across it 1.14 each on average. These counts move charge from anions to cations, so they compare only between sites with like neighbours, and to about 0.03 electron. In our tests such counts followed large changes of a gradient, but not always those of about 10%.", "At Fe1, Fe2, Se1, Se2 and Se3, a coarser mesh of k-points may change the gradient by up to a quarter, or by 0.04 × 10²¹ V/m² where it is small.", "Where the asymmetry is near 1, Vzz's sign and axis say little."]}, "run_times": {"this_property": ["r²SCAN single point with electric field gradients, 2 runs (12 atoms, spin-polarised): 81 s (378 k-points) and 2.5 min (780 k-points) on 16 vCPUs (AMD EPYC).", "r²SCAN single point (12 atoms, 378 k-points, spin-polarised): 75 s on 16 vCPUs (AMD EPYC).", "Together these used 81 vCPU-minutes."]}}